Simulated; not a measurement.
{"formula": "Ca2ICl3", "space_group": "C2/m", "property": "relaxed structure and formation energy", "method": {"name": "r²SCAN+rVV10", "program": "dft", "known_error": "On layered crystals in our tests, it missed measured formation enthalpies by 0.08 eV per atom and volumes by 1.9% on average. Its competing phases and elements may have used any of our builds. Put on one zero, their energies agreed within 0.13 meV per atom in nine of ten, but about one magnetic run in fifty ended in another state."}, "notes": ["A learned potential took the relaxation's first steps, and DFT finished it. No distortion of lower symmetry was looked for, except any that an order of spins or orbitals brings, so the crystal may be unstable against one.", "The values with spin–orbit coupling rest on a further run, with no atom moved. All the others leave it out.", "The hull is built from a list of measured and predicted phases of these elements, in the same method. Most of those were relaxed by a learned potential and then loosely by DFT, which in a few left the potential's cell as it was.", "A label such as Ca1 counts that element's sites, in the structure's order.", "The formation energy is relative to fcc Ca, solid I₂ and Cl₂ molecules.", "Our list of phases has no other structure of this formula, so none was compared.", "The gap of a halide in r²SCAN+rVV10 is typically 25 to 35% too narrow, by our tests.", "With spin–orbit coupling a gap in r²SCAN+rVV10 is usually too narrow, so it needn't be nearer the real one than the gap without."], "caution": "Some of these results are doubtful; see the notes after them.", "structure": {"cell": {"a": 14.465, "b": 4.19, "c": 14.397, "beta": 121.17}, "sites": [["Ca", "4i", 0.26, 0, 0.1288], ["Ca", "4i", 0.2437, 0, 0.6175], ["I", "4i", 0.102, 0, 0.2153], ["Cl", "4i", 0.1355, 0, 0.7271], ["Cl", "4i", 0.3636, 0, 0.5173], ["Cl", "4i", 0.3542, 0, 0.0071]], "relaxed_in": "r²SCAN+rVV10", "before_relaxation": {"source": "a calculated one from the Alexandria database", "space_group": "C2/m", "cell": {"a": 15.919, "b": 4.241, "c": 14.559, "beta": 115.33}, "sites": [["Ca", "4i", 0.2397, 0, 0.1174], ["Ca", "4i", 0.2595, 0, 0.6265], ["I", "4i", 0.1042, 0, 0.225], ["Cl", "4i", 0.1705, 0, 0.7525], ["Cl", "4i", 0.3401, 0, 0.4903], ["Cl", "4i", 0.3483, 0, 0.0124]]}}, "values": {"formation_energy_eV_per_atom": -2.53, "energy_above_hull_meV_per_atom": 38, "cohesive_energy_eV_per_atom": 4.17, "band_gap_eV": 4.53, "gap_is_direct": false, "least_direct_gap_eV": 4.54, "density_g_per_cm3": 2.79, "volume_Å3_per_atom": 31.1, "magnetic_order": "none", "formation_energy_with_spin_orbit_eV_per_atom": -2.525, "band_gap_with_spin_orbit_eV": 4.38, "least_direct_gap_with_spin_orbit_eV": 4.41, "dimensions_of_bonding": 2, "is_polar": false, "nearest_neighbours_Å": {"Ca–Cl": 2.72, "Ca–I": 3.1}, "neighbours": {"Ca1": "5 Cl (1 at 2.72, 2 at 2.76 and 2 at 2.78 Å) and 1 I at 3.12 Å [CaCl₅I octahedron, angles 81 to 103°]", "Ca2": "4 Cl (2 at 2.73, 1 at 2.74 and 1 at 2.77 Å) and 2 I at 3.10 Å [CaCl₄I₂ octahedron, angles 85 to 100°]", "I": "3 Ca (2 at 3.10 and 1 at 3.12 Å)", "Cl1": "3 Ca (1 at 2.74 and 2 at 2.78 Å)", "Cl2": "3 Ca (2 at 2.73 and 1 at 2.77 Å)", "Cl3": "3 Ca (1 at 2.72 and 2 at 2.76 Å)"}, "lowest_mixture_of_other_formulas": [{"formula": "CaCl2", "space_group": "Pbca", "share_of_atoms": 0.75, "formation_energy_eV_per_atom": -2.808, "structure_is_by_analogy": true}, {"formula": "CaI2", "space_group": "P-3m1", "share_of_atoms": 0.25, "formation_energy_eV_per_atom": -1.849, "structure_is_from": "the Materials Project"}], "energy_above_that_mixture_meV_per_atom": 38}, "notes_on_the_results": {"notes": ["The crystal's relaxation moved far from the starting structure.", "Through its 1 I and 5 Cl, Ca1 shares edges with 6 Ca. Through its 2 I and 4 Cl, Ca2 shares edges with 6 Ca.", "The strongest bonds, judged by their lengths, form layers, and the shortest contact between those is I–Cl at 3.89 Å.", "The CaCl₂ in the mixture lies 10 meV per atom below a measured form, which is in space group Pnnm (COD 1011280).", "No moments survive from a start with parallel spins.", "The band gap is indirect, from Γ to the zone-boundary point k = (1, 0, −1). The least direct gap lies at the zone-boundary point k = (1, 0, −1). Here k is in the reciprocal axes of the conventional cell."]}, "run_times": {"relaxation_and_ground_state": ["The learned potential PET-MAD, first guess at the structure, which DFT may not use (12 atoms): 14 s on 4 vCPUs (Intel Xeon).", "r²SCAN+rVV10 single point (12 atoms, 36 k-points, spin-polarised): 7 s on 16 vCPUs (AMD EPYC).", "r²SCAN+rVV10 single point (12 atoms, 24 k-points): 6 s on 4 vCPUs (Intel Xeon).", "r²SCAN+rVV10 relaxation, 3 runs (12 atoms): from 8 s (36 k-points, 2 steps) to 16 s (108 k-points, 2 steps) on 16 vCPUs, summing to 33 s.", "r²SCAN+rVV10 single point with band energies (12 atoms, 36 k-points, bands at 52 k-points): 6 s on 16 vCPUs (AMD EPYC).", "r²SCAN+rVV10 single point with band energies (12 atoms, 36 k-points, bands at 16 k-points): 8 s on 4 vCPUs (AMD EPYC).", "r²SCAN+rVV10+SOC single point with band energies, 2 runs (12 atoms, 24 k-points): 9 s (bands at 10 k-points) and 18 s (with a search for the band edges over many further k-points) on 16 vCPUs.", "Together these used 21 vCPU-minutes."]}}